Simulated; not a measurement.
{"formula": "BaCoO3", "space_group": "Cmcm", "property": "Bader charges", "method": {"name": "r²SCAN+U (U = 2.3 eV on Co), with Bader's analysis of the density", "program": "our DFT code", "known_error": "In our tests on over 100 crystals, our DFT code's and VASP's mean charges of an element differed by 0.01 e in the median, and by about 0.3 e at most, in perchlorates, where our DFT code's match a calculation with all the electrons."}, "notes": ["Sites are numbered by element in the order of the structure's list, and are given only where an element's atoms differ by 0.05 e or more.", "A Bader charge is not an oxidation state: in a salt it's usually smaller, and in an alloy it also counts how the atoms share the space.", "Our own script averages the atoms' charges, and gives any maximum of the density on a bond between two like atoms of a non-metal or metalloid to those atoms.", "The remaining notes are on the crystal's structure and ground state.", "In our tests on oxides, the gap in r²SCAN with a U missed measured ones by 0.5 eV on average, and was about as often too wide as too narrow.", "r²SCAN+U can choose the wrong magnetic order, or give one to a crystal that really has none."], "caution": "The crystal's structure or ground state is in some doubt; see the notes after the results.", "values": {"mean_charges_e": {"Ba": 1.64, "Co": 1.62, "O": -1.09}, "charges_of_unlike_sites_e": {"O1": -1.14, "O2": -1.06}, "mean_basin_volumes_Å3": {"Ba": 24.2, "Co": 7.6, "O": 14.6}}, "structure": {"cell": {"a": 5.894, "b": 9.782, "c": 5.246}, "sites": [["Ba", "4c", 0, 0.1805, 0.25], ["Co", "4c", 0, 0.5438, 0.25], ["O", "4c", 0, 0.7268, 0.25], ["O", "8e", 0.2927, 0, 0]], "relaxed_in": "r²SCAN+U (U = 2.3 eV on Co)", "starting_structure": "a calculated one from the Alexandria database"}, "ground_state": {"method": "r²SCAN+U", "program": "our DFT code", "energy_above_hull_meV_per_atom": 122, "magnetic_order": "antiferromagnetic"}, "notes_on_the_results": {"notes": ["The remaining notes are on the crystal's structure and ground state.", "The crystal's relaxation began in space group P2_1/m with 10 atoms in the primitive cell, and ended within 0.03 Å of the higher symmetry of space group Cmcm.", "The crystal lies 122 meV per atom above another structure of this formula, one from the Materials Project in space group P6_3/mmc."]}, "run_times": {"this_property": ["Our DFT code, r²SCAN+U single point with Bader charges (10 atoms, 240 k-points, spin-polarised): 32 s on 16 vCPUs (AMD EPYC)."]}}